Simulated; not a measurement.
{"formula": "Ca6AgZn", "space_group": "I4/mmm", "property": "Bader charges", "method": {"name": "r²SCAN, with Bader's analysis of the density", "program": "our DFT code", "known_error": "In our tests on over 100 crystals, our DFT code's and VASP's mean charges of an element differed by 0.01 e in the median, and by about 0.3 e at most, in perchlorates, where our DFT code's match a calculation with all the electrons."}, "notes": ["Sites are numbered by element in the order of the structure's list, and are given only where an element's atoms differ by 0.05 e or more.", "A Bader charge is not an oxidation state: in a salt it's usually smaller, and in an alloy it also counts how the atoms share the space.", "Our own script averages the atoms' charges, and gives any maximum of the density on a bond between two like atoms of a non-metal or metalloid to those atoms.", "Electrons between the atoms, as in an electride, count as an atom's unless the density has a maximum there."], "values": {"mean_charges_e": {"Ca": 0.68, "Ag": -2.05, "Zn": -2.0}, "charges_of_unlike_sites_e": {"Ca1": -0.3, "Ca2": 1.17}, "mean_basin_volumes_Å3": {"Ca": 29.1, "Ag": 47.1, "Zn": 46.8}}, "structure": {"cell": {"a": 5.302, "c": 19.111}, "sites": [["Ca", "4e", 0, 0, 0.2507], ["Ca", "8g", 0, 0.5, 0.0929], ["Ag", "2a", 0, 0, 0], ["Zn", "2b", 0, 0, 0.5]], "relaxed_in": "r²SCAN", "starting_structure": "a calculated one from the Alexandria database"}, "ground_state": {"method": "r²SCAN", "program": "our DFT code", "energy_above_hull_meV_per_atom": 25, "magnetic_order": "none"}, "run_times": {"this_property": ["Our DFT code, r²SCAN single point with Bader charges (8 atoms, 392 k-points): 25 s on 4 vCPUs (AMD EPYC)."]}}